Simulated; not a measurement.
{"formula": "C12H17NS", "space_group": "P2_1", "property": "relaxed structure and formation energy", "method": {"name": "r²SCAN+rVV10", "program": "dft", "known_error": "On molecular and organic crystals with hydrogen in our tests, none with a Hubbard U, it put 14 formation energies 0.1 eV per atom below their measured enthalpies, and made volumes 5% too small, on average. Its competing phases and elements may have used any of our builds. Put on one zero, their energies agreed within 0.13 meV per atom in nine of ten, but about one magnetic run in fifty ended in another state."}, "notes": ["The hull is built from a list of measured and predicted phases of these elements, in the same method. Most of those were relaxed by a learned potential and then loosely by DFT, which in a few left the potential's cell as it was.", "The formation energy leaves out zero-point energy, which matters with so much hydrogen, and in our tests those of compounds rich in N–H bonds lay 0.06 to 0.19 eV per atom below their measured enthalpies.", "The cohesive energy is relative to free atoms, and not to free molecules.", "An organic compound can lie far above the hull and still keep, since its bonds change only over high barriers.", "The groups are judged by their atoms' distances, and leave out bonds to metals.", "A label such as C1 counts that element's sites, in the structure's order.", "The formation energy is relative to graphite, H₂ molecules, N₂ molecules and orthorhombic S₈.", "Our list of phases has no other structure of this formula, so none was compared.", "In a crystal of molecules, the gap in r²SCAN+rVV10 was typically 35 to 45% narrower than by G₀W₀ in our tests."], "structure": {"cell": {"a": 7.179, "b": 7.769, "c": 9.88, "beta": 102.66}, "sites": [["C", "2a", 0.0157, 0, 0.1221], ["C", "2a", 0.0975, 0.1627, 0.1376], ["C", "2a", 0.1094, 0.8644, 0.2008], ["C", "2a", 0.1148, 0.5578, 0.5492], ["C", "2a", 0.2664, 0.8221, 0.664], ["C", "2a", 0.2707, 0.1931, 0.2311], ["C", "2a", 0.2825, 0.8922, 0.293], ["C", "2a", 0.2901, 0.6286, 0.6491], ["C", "2a", 0.3624, 0.1108, 0.7595], ["C", "2a", 0.3672, 0.0556, 0.3096], ["C", "2a", 0.4121, 0.9195, 0.7728], ["C", "2a", 0.4184, 0.8569, 0.9196], ["H", "2a", -0.0139, 0.5878, 0.5862], ["H", "2a", 0.0257, 0.2701, 0.0783], ["H", "2a", 0.051, 0.7352, 0.1888], ["H", "2a", 0.1188, 0.4803, 0.9516], ["H", "2a", 0.1017, 0.6144, 0.4462], ["H", "2a", 0.1232, 0.418, 0.5396], ["H", "2a", 0.1268, 0.8428, 0.6897], ["H", "2a", 0.2238, 0.1305, 0.7859], ["H", "2a", 0.2595, 0.8815, 0.5626], ["H", "2a", 0.2777, 0.8703, 0.9442], ["H", "2a", 0.2999, 0.5666, 0.7505], ["H", "2a", 0.3553, 0.7863, 0.3543], ["H", "2a", 0.3521, 0.1557, 0.6532], ["H", "2a", 0.4291, 0.479, 0.5305], ["H", "2a", 0.468, 0.1889, 0.8291], ["H", "2a", 0.4613, 0.7221, 0.9327], ["H", "2a", 0.4799, 0.4323, 0.005], ["N", "2a", 0.4602, 0.5816, 0.5954], ["S", "2a", 0.3449, 0.4082, 0.262]], "relaxed_in": "r²SCAN+rVV10", "before_relaxation": {"source": "a measured one from the Crystallography Open Database", "space_group": "P2_1", "cell": {"a": 7.264, "b": 7.866, "c": 10.152, "beta": 103.19}, "sites": [["C", "2a", 0.0207, 0, 0.1242], ["C", "2a", 0.1015, 0.1607, 0.1406], ["C", "2a", 0.112, 0.8663, 0.2014], ["C", "2a", 0.1203, 0.5517, 0.5482], ["C", "2a", 0.2687, 0.8123, 0.6642], ["C", "2a", 0.2715, 0.1899, 0.2341], ["C", "2a", 0.2826, 0.8923, 0.2934], ["C", "2a", 0.2946, 0.6223, 0.6473], ["C", "2a", 0.3609, 0.0971, 0.762], ["C", "2a", 0.3652, 0.0547, 0.3111], ["C", "2a", 0.4138, 0.9076, 0.7724], ["C", "2a", 0.4233, 0.8421, 0.9149], ["H", "2a", 0.0068, 0.5781, 0.5811], ["H", "2a", 0.04, 0.2524, 0.0872], ["H", "2a", 0.0572, 0.7561, 0.1911], ["H", "2a", 0.0958, 0.4817, 0.9393], ["H", "2a", 0.11, 0.6036, 0.4591], ["H", "2a", 0.1326, 0.4282, 0.541], ["H", "2a", 0.1427, 0.8299, 0.6839], ["H", "2a", 0.2366, 0.1124, 0.7828], ["H", "2a", 0.266, 0.8672, 0.576], ["H", "2a", 0.2982, 0.8514, 0.9353], ["H", "2a", 0.3073, 0.5653, 0.7369], ["H", "2a", 0.3443, 0.7993, 0.3451], ["H", "2a", 0.3565, 0.1375, 0.6701], ["H", "2a", 0.4397, 0.4888, 0.5322], ["H", "2a", 0.4557, 0.1621, 0.8267], ["H", "2a", 0.4633, 0.7229, 0.9211], ["H", "2a", 0.4856, 0.41, 0.0201], ["N", "2a", 0.463, 0.5814, 0.5934], ["S", "2a", 0.3483, 0.4028, 0.263]]}}, "values": {"formation_energy_eV_per_atom": -0.092, "energy_above_hull_meV_per_atom": 112, "cohesive_energy_eV_per_atom": 4.61, "band_gap_eV": 3.62, "gap_is_direct": false, "least_direct_gap_eV": 3.65, "density_g_per_cm3": 1.28, "volume_Å3_per_atom": 8.67, "magnetic_order": "none", "covalent_groups_of_non_metals_per_formula_unit": {"C12H17NS": 1}, "dimensions_of_bonding": 0, "is_polar": true, "nearest_neighbours_Å": {"H–N": 1.02, "C–H": 1.08, "C–C": 1.39, "C–N": 1.4, "C–S": 1.76}, "neighbours": {"C1, C2, C3 and C7": "1 H at 1.08 to 1.09 Å and 2 C at 1.39 to 1.40 Å (C–C–C 119 to 121°)", "C4, C9 and C12": "3 H at 1.09 Å and 1 C at 1.52 to 1.53 Å", "C5": "2 H at 1.09 and 1.10 Å (107° apart) and 2 C at 1.52 and 1.53 Å (C–C–C 119°)", "C6": "2 C at 1.40 and 1.41 Å (120° apart) and 1 S at 1.76 Å", "C8": "1 H at 1.10 Å, 1 N at 1.48 Å and 2 C at 1.52 Å", "C10": "1 N at 1.40 Å and 2 C at 1.40 and 1.41 Å", "C11": "3 C (1 at 1.52 and 2 at 1.53 Å) and 1 S at 1.85 Å", "H1, H2, H3, H4, H5, H6, H7, H8, H9, H10, H11, H12, H13, H15, H16 and H17": "1 C at 1.08 to 1.10 Å", "H14": "1 N at 1.02 Å, facing 1 S at 2.65 Å (N–H···S 140°)", "N": "1 H at 1.02 Å and 2 C at 1.40 and 1.48 Å (C–N–C 118°)", "S": "2 C at 1.76 and 1.85 Å (106° apart)"}, "lowest_mixture_of_other_formulas": [{"formula": "CH4", "space_group": "I-43m", "share_of_atoms": 0.524, "formation_energy_eV_per_atom": -0.258, "structure_is_from": "the Materials Project"}, {"formula": "C", "share_of_atoms": 0.282}, {"formula": "(NH4)2S", "space_group": "Fm-3m", "share_of_atoms": 0.133, "formation_energy_eV_per_atom": -0.377, "structure_is_from": "OQMD"}, {"formula": "(NH4)2S5", "space_group": "P2_1/c", "share_of_atoms": 0.06, "formation_energy_eV_per_atom": -0.3, "structure_is_from": "the Materials Project"}], "energy_above_that_mixture_meV_per_atom": 112}, "measured": ["Measured at 120 K: a = 7.264 Å, b = 7.866 Å, c = 10.152 Å and β = 103.19° (Muthukumar et al., Acta Crystallographica C, 2004; COD 2014062). The relaxed volume is 4.8% smaller. In the measured cell, the relaxed fractional coordinates put every atom but H within 0.10 Å of its measured place, and every H within 0.22 Å. A measured place of H is often rough, above all where it was found with X-rays, which hardly see H and put it too near the atom that it is bonded to."], "notes_on_the_results": {"notes": ["DFT reaches this structure both by itself and after a learned potential has taken the relaxation's first steps. No distortion of lower symmetry was looked for, except any that an order of spins or orbitals brings, so the crystal may be unstable against one.", "The strongest bonds, judged by their lengths, form separate C₁₂H₁₇NS groups, and the shortest contact between those is H–H at 2.20 Å. Between atoms other than H it is C–C at 3.48 Å.", "No moments survive from a start with parallel spins.", "The band gap is indirect, from the zone-boundary point k = (0.5, 0.5, −0.5) to the zone-boundary point k = (0, 0, 0.5). The least direct gap lies at a point near k = (0.5, 0.42, −0.5). Here k is in the reciprocal axes of the conventional cell."]}, "run_times": {"relaxation_and_ground_state": ["The learned potential PET-MAD, first guess at the structure, which DFT may not use (62 atoms): 60 s on 4 vCPUs (AMD EPYC).", "r²SCAN+rVV10 single point, 2 runs (62 atoms, spin-polarised): 17 s (24 k-points) and 21 s (18 k-points) on 16 vCPUs (AMD EPYC).", "r²SCAN+rVV10 relaxation, 4 runs (62 atoms): from 9 s (12 k-points, 3 steps) to 27 s (18 k-points, 12 steps) on 16 vCPUs (AMD EPYC), summing to 83 s.", "r²SCAN+rVV10 single point with band energies, 3 runs (62 atoms, 24 k-points): from 12 s (bands at 9 k-points) to 32 s (bands at 56 k-points) on 16 vCPUs (AMD EPYC), summing to 70 s.", "Together these used 55 vCPU-minutes."]}}